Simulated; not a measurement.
{"formula": "VPd6Zn5", "space_group": "Cmmm", "property": "Bader charges", "method": {"name": "r²SCAN, with Bader's analysis of the density", "program": "our DFT code", "known_error": "In our tests on over 100 crystals, our DFT code's and VASP's mean charges of an element differed by 0.01 e in the median, and by about 0.3 e at most, in perchlorates, where our DFT code's match a calculation with all the electrons."}, "notes": ["Sites are numbered by element in the order of the structure's list, and are given only where an element's atoms differ by 0.05 e or more.", "A Bader charge is not an oxidation state: in a salt it's usually smaller, and in an alloy it also counts how the atoms share the space.", "Our own script averages the atoms' charges, and gives any maximum of the density on a bond between two like atoms of a non-metal or metalloid to those atoms.", "Electrons between the atoms, as in an electride, count as an atom's unless the density has a maximum there.", "The remaining notes are on the crystal's structure and ground state.", "r²SCAN can give a metal moments that are too large, or that the real one lacks, and can choose the wrong order."], "values": {"mean_charges_e": {"V": 1.14, "Pd": -0.55, "Zn": 0.43}, "charges_of_unlike_sites_e": {"Pd1": -0.6, "Pd2": -0.52, "Zn1": 0.45, "Zn2": 0.4, "Zn3": 0.45}, "mean_basin_volumes_Å3": {"V": 10.5, "Pd": 17.0, "Zn": 11.4}}, "structure": {"cell": {"a": 4.053, "b": 12.214, "c": 6.849}, "sites": [["V", "2a", 0, 0, 0], ["Pd", "4l", 0, 0.5, 0.2543], ["Pd", "8n", 0, 0.168, 0.2535], ["Zn", "2d", 0, 0, 0.5], ["Zn", "4i", 0, 0.3352, 0], ["Zn", "4j", 0, 0.3354, 0.5]], "relaxed_in": "r²SCAN", "starting_structure": "a calculated one from the Alexandria database"}, "ground_state": {"method": "r²SCAN", "program": "our DFT code", "energy_above_hull_meV_per_atom": 32, "magnetic_order": "antiferromagnetic"}, "run_times": {"this_property": ["Our DFT code, r²SCAN single point with Bader charges (24 atoms, 270 k-points, spin-polarised): 2.4 min on 16 vCPUs (Intel Xeon)."]}}